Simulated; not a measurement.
{"formula": "Nd2AlO3N", "space_group": "I4mm", "property": "large polarons", "method": {"name": "r²SCAN, by Fröhlich's model and Feynman's solution of it, from the band masses, the Born charges and the vibrations at Γ", "program": "our DFT code", "known_error": "In our tests on six simple semiconductors and halides, the electrons' coupling lay within 20% of the value that follows from measurements in five (listed by Devreese, arXiv:cond-mat/0004497) and was half of it in CuCl (whose measured phonon we took from memory), and holes, edges of d or f bands and compounds of Pb, Bi or Po weren't tested; none of those tests used our PAW files with 4f in the core."}, "notes": ["With 4f held in the core, the band edges are those of the other electrons, and the real crystal may have a 4f level between them.", "Masses are in electron masses, at the polar phonons' energy from each band edge, and α is the Fröhlich coupling. The model leaves out short-range forces, which can trap a carrier whatever its α.", "Here k is in the reciprocal vectors of the cell that is given.", "The remaining notes are on the crystal's structure and ground state.", "Nd is calculated as trivalent, with its 4f electrons held in the core, so their moment and levels are left out. Its PAW file is pslibrary's, regenerated with an added f projector that was set by agreement with VASP.", "The gap in r²SCAN is typically 20 to 30% too narrow, by our tests."], "caution": "Some of these results are doubtful; see the notes after them.", "structure": {"cell": {"a": 3.711, "c": 12.541}, "sites": [["Nd", "2a", 0, 0, 0], ["Nd", "2a", 0, 0, 0.2881], ["Al", "2a", 0, 0, 0.6504], ["O", "2a", 0, 0, 0.4788], ["O", "4b", 0, 0.5, 0.1382], ["N", "2a", 0, 0, 0.811]], "relaxed_in": "r²SCAN", "starting_structure": "a measured one from the Crystallography Open Database"}, "values": {"electron_frohlich_coupling": 1.26, "electron_polaron_binding_meV": 87, "electron_polaron_mass_m_e": 0.44, "hole_frohlich_coupling": 1.95, "hole_polaron_binding_meV": 138, "hole_polaron_mass_m_e": 1.2, "mean_longitudinal_polar_phonon_meV": 68}, "ground_state": {"method": "r²SCAN", "program": "our DFT code", "energy_above_hull_meV_per_atom": 22, "magnetic_order_without_4f_moments": "none"}, "notes_on_the_results": {"notes": ["ε∞ is 5.43 and ε₀ is 27.4, and 1/ε∞ − 1/ε₀, as a mean over directions, is 0.147. The longitudinal polar modes that screen most lie between 43 and 93 meV.", "Electrons, at the zone-boundary point k = (0, 0, 1): the conductivity mass is 0.35, and α uses ⟨√m⟩² = 0.36. Summed over the polar modes, α is 1.26, and with a mean phonon of 68 meV the length √(ħ/2mω) is 12.5 Å. The polaron is bound by 87.0 meV, and its mass is 0.44.", "Holes, at Γ: the conductivity mass is 0.69, and α uses ⟨√m⟩² = 0.86, over 2 bands. Summed over the polar modes, α is 1.95, and with a mean phonon of 69 meV the length √(ħ/2mω) is 8.0 Å. The polaron is bound by 138 meV, and its mass is 1.2. With the band's anisotropy, the coupling is taken to add to the polaron's mass as α = 2.65 would in a round band. The bands' mixing, which is left out, would make the polaron heavier. By direction and band, the masses run from about 0.25 to 5.7 or more, so one mass stands for them only roughly. At 0.50 Å⁻¹ from this edge the band is still within 0.04 eV of it, where even the heaviest fitted mass would put it 0.17 eV away. So the band is flatter along that way than the model takes it to be, or has another valley there, and these carriers' values are rough.", "With so narrow a calculated gap, ε∞ and a light band's mass can be far off, and the polarons' values with them."]}, "run_times": {"this_property": ["Our DFT code, r²SCAN DFPT Γ-point phonons, permittivity and Born charges with their ground state (7 atoms, 243 k-points, 400-point k-mesh for the field's response in a reduced basis, 1,176-point k-mesh for the sum of the electric susceptibility): 2.2 min on 16 vCPUs (AMD EPYC).", "Our DFT code, r²SCAN single point with band energies, 2 runs (7 atoms, 100 k-points, bands at 49 k-points): 8 s each on 4 vCPUs (AMD EPYC).", "Together these used 37 vCPU-minutes."]}}